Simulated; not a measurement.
{"formula": "Ru", "space_group": "P6_3/mmc", "property": "the thermal expansion, the Grüneisen parameter, and the volume and bulk modulus when warm", "method": {"name": "quasi-harmonic phonons, starting from the crystal as relaxed in r²SCAN", "program": "The DFT code; the learned potential PET-OMAD; the learned potential PET-MAD; the learned potential PET-OMat", "settings": {"functional": "r2SCAN", "axes": false}, "run_in": "r²SCAN", "by_quantity": ["bulk modulus: r²SCAN, Reuss's bound at 300 K", "Grüneisen parameter: r²SCAN, quasi-harmonic to first order, at 300 K", "heat capacity: r²SCAN, quasi-harmonic to first order, at constant pressure, with the electrons' part, if any, at 300 K", "linear thermal expansion: r²SCAN, quasi-harmonic to first order, at 300 K; a mean over directions", "mean linear thermal expansion: r²SCAN, quasi-harmonic to first order; a mean over directions"], "in_general": "Phonons at a few wavevectors are calculated with the crystal pulled and pushed, after relaxing it in the chosen functional. Grüneisen's relation gives the expansion, at the volume of 0 K. Further anharmonicity and magnetic disorder are left out. For 50 simple crystals at 300 K, PBEsol and r²SCAN were typically 5–10% off measurement, and one time in ten a quarter off (Adachi, 2009; Corruccini and Gniewek, 1961; others). The DFT code gives the forces and stresses. Our own scripts take the compliance and the phonons by finite differences, and sum over the modes. Learned potentials, on structures that they relaxed, usually guide the choice of wavevectors and swelling.", "caveats": ["Learned potentials only chose its wavevectors and screened its stability.", "This first-order formula was chosen here over the full quasi-harmonic one because it matched measured expansions better, and this crystal may have been among those compared."]}, "structure": {"cell": {"a": 2.704, "c": 4.261}, "sites": [["Ru", "2c", "1/3", "2/3", 0.25]], "relaxed_in": "r²SCAN", "starting_structure": "a measured one from the Crystallography Open Database"}, "values": {"mean_linear_thermal_expansion_at_300_K_by_r²SCAN_in_10⁻⁶/K": 6.2, "mean_linear_thermal_expansion_from_300_to_1000_K_by_r²SCAN_in_10⁻⁶/K": 6.6, "mean_Grüneisen_parameter_at_300_K_by_r²SCAN": 2.13, "thermal_pressure_coefficient_at_300_K_by_r²SCAN_in_MPa/K": 6.17, "Reuss_bulk_modulus_at_300_K_by_r²SCAN_in_GPa": "328.2 (and 337.2 at 0 K without vibrations)", "heat_capacity_at_constant_pressure_at_300_K_by_r²SCAN_in_J/(K·mol_of_atoms)": 23.9, "volume_at_300_K_with_vibrations_by_r²SCAN_in_Å³_per_atom": "13.58 (and 13.49 without them)", "mean_linear_thermal_expansion_at_300_K_in_the_full_quasi-harmonic_approximation_by_r²SCAN_in_10⁻⁶/K": 6.4, "share_of_the_positive_part_of_the_expansion_at_300_K_that_modes_with_a_negative_Grüneisen_parameter_cancel_by_r²SCAN_in_%": 0}, "notes_on_the_results": {"notes": ["Thermal expansion, quasi-harmonic to first order, in the DFT code with r²SCAN. The phonons are frozen waves at 4 special wavevectors, in supercells of up to 8 atoms, with the crystal pulled and pushed by up to 0.8%. The wavevectors were chosen by the learned potentials PET-OMAD and PET-MAD, which give 5.8 and 7.9 × 10⁻⁶/K for the mean coefficient, on structures that the potentials relaxed and DFT didn't. In our tests such a set typically missed a denser one's mean coefficient by 1%, and one time in ten by 4%.", "At 300 K the mean linear coefficient is 6.2 × 10⁻⁶/K. The mean coefficient is 3.4 at 100 K, 5.6 at 200 K, 6.4 at 400 K, 6.6 at 500 K, 6.7 at 700 K, 6.9 at 1000 K and 7.0 at 1300 K, and averages 6.6 from 300 to 1000 K. The modes and the stiffness are kept as at 0 K, so a real crystal's coefficient usually rises further when hot.", "At 300 K the coefficient is the mean Grüneisen parameter, 2.13, times the heat capacity, 2.89 J/(K cm³), over three times the bulk modulus, 333.2 GPa by Reuss's bound, all at the volume that zero-point motion gives at 0 K. The first two multiply to the thermal pressure coefficient, by which the pressure rises at fixed volume: 6.17 MPa/K. The full quasi-harmonic approximation, which lets the crystal soften as it swells and here, as a simplification, takes each frequency as a straight line in the strain, gives 6.4 × 10⁻⁶/K, which is no surer.", "The lowest third of the modes, at 149 cm⁻¹ on average, have a Grüneisen parameter of 1.97, and add 1.9 × 10⁻⁶/K to the mean coefficient. For the middle third (208 cm⁻¹) those are 2.11 and 2.0, and for the highest (244 cm⁻¹) 2.37 and 2.2. In our test, a finer set of wavevectors typically moved such a parameter by under 0.1, but by up to 0.4, and a frequency by up to 6%. The electrons add 0.1 × 10⁻⁶/K to the mean coefficient. No mode at these wavevectors has a negative Grüneisen parameter.", "Zero-point motion changes the static crystal's volume by +0.29%, and warming to 300 K by a further +0.36%, which makes 13.58 Å³ per atom. That takes the bulk modulus from the static crystal's 337.2 GPa to 328.2. The heat capacity at 300 K is 23.6 J/(K·mol of atoms) at constant volume, and 23.9 at constant pressure. Of each, 0.5 is the electrons'.", "The calculated modes' frequencies follow, in cm⁻¹ at the volume of 0 K, with each one's Grüneisen parameter under an even pressure in brackets. At q = (0, 0, 1/4), which stands for 6.2% of the zone: 2 × 72 (1.42), 137 (1.92), 2 × 186 (1.44), 238 (2.77). At q = (1/4, 0, 1/4), which stands for 37.5% of the zone: 135 (1.83), 145 (1.63), 210 (2.25), 212 (1.63), 227 (2.13), 259 (2.32). At q = (1/2, 0, 1/4), which stands for 18.8% of the zone: 150 (2.12), 156 (2.43), 188 (2.82), 209 (1.96), 232 (2.70), 251 (2.63). At q = (1/4, 1/4, 1/4), which stands for 37.5% of the zone: 161 (2.09), 190 (2.33), 206 (2.02), 226 (2.43), 246 (2.51), 250 (2.17). Here q is in the reciprocal axes of the conventional cell.", "In DFT the crystal is stable at the wavevectors that were calculated, near the volume that zero-point motion gives it, and hasn't been tested elsewhere. The electrons are smeared by 0.25 eV, which can hide an instability that comes from states near the Fermi level. The crystal is stable throughout the zone in the learned potentials PET-OMAD, PET-MAD and PET-OMat, on structures that the potentials relaxed and DFT didn't. Left out are defects, melting and other changes of phase, and any anharmonicity beyond the modes' shift with strain."], "on_the_method": {"caveats": ["The wavevectors were chosen by the learned potentials PET-OMAD and PET-MAD, which give 5.8 and 7.9 × 10⁻⁶/K for the mean coefficient, on structures that the potentials relaxed and DFT didn't. In our tests such a set typically missed a denser one's mean coefficient by 1%, and one time in ten by 4%.", "For the middle third (208 cm⁻¹) those are 2.11 and 2.0, and for the highest (244 cm⁻¹) 2.37 and 2.2. In our test, a finer set of wavevectors typically moved such a parameter by under 0.1, but by up to 0.4, and a frequency by up to 6%."]}}, "run_times": {"this_calculation": ["The learned potential PET-OMAD, relaxation, and quasi-harmonic phonons in supercells (2-atom unit cell): 24 s on 4 vCPUs (AMD EPYC).", "The learned potential PET-MAD, relaxation, and quasi-harmonic phonons in supercells (2-atom unit cell): 35 s on 4 vCPUs (AMD EPYC).", "The learned potential PET-OMat, relaxation, and quasi-harmonic phonons in supercells (2-atom unit cell): 24 s on 4 vCPUs (AMD EPYC).", "r²SCAN single point, 20 runs: from 4 s (2 atoms, 10,000 k-points) to 57 s (8 atoms, 288 k-points) on 4 vCPUs, summing to 8.6 min.", "Together these used 40 vCPU-minutes."]}}